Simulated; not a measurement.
{"formula": "CoBO3", "space_group": "R-3c", "property": "point defect", "of": {"defect": "Be on B's site"}, "method": {"name": "r²SCAN supercell at one k-point, searched from several starting structures in PBEsol, corrected for its size, and set against HSE06's band edges", "program": "VASP 6.6.1, with our DFT code for the band edges and the permittivity, and pydefect 0.10.1 for the correction", "known_error": "Twenty-four acceptors' levels were 0.26 eV from measured ones on average, and mostly too deep; formation energies were 0.5 eV off for Schottky and Frenkel pairs, nearly all in halides, and a like calculation of neutral oxygen vacancies was 0.8 eV off."}, "notes": ["This method has missed carriers that trap themselves on low-spin Co in its oxides, so it may miss one on Co here, and a level near a band edge may in truth be deeper.", "The remaining notes are on the crystal's structure and ground state.", "The gap in r²SCAN is typically 20 to 30% too narrow, by our tests."], "caution": "Some of these results are doubtful; see the notes after them.", "structure": {"cell": {"a": 4.448, "c": 13.652}, "sites": [["Co", "6b", 0, 0, 0], ["B", "6a", 0, 0, 0.25], ["O", "18e", 0.3086, 0, 0.25]], "relaxed_in": "r²SCAN", "starting_structure": "a calculated one from the Open Quantum Materials Database"}, "values": {"host_band_gap_eV": 3.27, "stable_charges": null, "transition_levels": [{"charges": "+1/0", "above_valence_band_eV": null, "below_conduction_band_eV": null}, {"charges": "0/-1", "above_valence_band_eV": null, "below_conduction_band_eV": null}], "formation_energy_with_fermi_level_at_valence_band_top_eV": {"+1": null, "0": null, "-1": 3.61}, "formation_energy_with_fermi_level_in_mid_gap_eV": null, "growth_for_these_energies": {"chemical_potentials_from_elements_at_0_K_eV": {"Be": -5.43, "B": -5.18}, "in_equilibrium_with": ["the phases into which the crystal would decompose, in its place", "solid B₂O₃ from the Materials Project", "solid Co₂O₃ (structure by analogy)", "solid Co₃O₄ from the Materials Project", "solid BeB₂O₄ from our own calculations"]}, "unpaired_electrons": {"+1": 2, "0": 1, "-1": 0}}, "ground_state": {"method": "r²SCAN", "program": "our DFT code", "energy_above_hull_meV_per_atom": 42, "magnetic_order": "none"}, "notes_on_the_results": {"notes": ["Charges from +3 to −1 were calculated, in a supercell of 110 atoms whose images lie 9.5 Å apart. There, at one mean-value k-point, away from Γ, VASP relaxed 16 defect structures with PBEsol, and then, with r²SCAN, the best at each charge that the defect held. A relaxation stops, often at its first step in the second functional, once it is predicted to gain under 4 meV more in the first or 8 meV in the second, and that gain is counted. One that runs out of steps may have up to 50 meV left. The size correction (after Kumagai and Oba) uses a static permittivity of 8.8.", "Aligned by the mean electrostatic potential, HSE06's valence-band top lies 1.38 eV below r²SCAN's, and its conduction-band bottom 0.75 eV above r²SCAN's, whose gap is 1.14 eV with the supercell's settings. Unless it is said below, a deep level stays put while those edges move, so its depth changes by that edge's shift.", "It isn't clear whether one of its orbitals shifts with a band edge from r²SCAN to HSE06, which leaves its level (+2/+1) unsettled.", "At a charge of −1, it has 3 O at 1.50 Å, where B had 3 O at 1.37 Å. At a charge of 0, with one unpaired electron, it has 3 O at 1.50 Å, where B had 3 O at 1.37 Å. At a charge of +1, with two unpaired electrons, it has 3 O at 1.51 Å, where B had 3 O at 1.37 Å. At a charge of +2, with three unpaired electrons, it has 3 O at 1.52 Å, where B had 3 O at 1.37 Å.", "By these energies the crystal can't form from O₂ at 1000 K and 1 bar (−1.10 eV for O), so, of the growths that its competing phases allow, the one that needs the least of that gas is taken, whether or not it is the best. These energies put the crystal 42 meV per atom above its competing phases of other formulas, so it is taken as level with them, which narrows the chemical potentials' range or fixes them.", "The following capture's numbers are only for information, and aren't settled, since the energy of one of its two charges isn't. At a charge of −1 the defect can capture a hole from the valence-band top, which frees 1.81 eV. The atoms then move, by 0.4 amu^½ Å in mass-weighted distance, and give 0.11 eV to phonons, so the emission peaks at 1.70 eV. Of that relaxation, 0.06 eV is the correction for the cell's size, mostly for the ions' polarisation beyond it. The motion and its forces are only those within the cell. They relax too little within the cell for the phonons' energy to be told from noise, but by a classical estimate the band is 0.17 eV wide at half its height at 300 K. As it came, that energy is 86 meV, for a Huang–Rhys factor of 1.2, which is only for information. The two states' parabolas cross 6.8 eV up, which is the classical barrier to capture without light. Any error in HSE06's gap passes into these energies. With so little relaxation the barrier can't be told from noise either. In our tests in GaN, this method's emission peaks were 0.15 to 0.9 eV too low.", "This method gives each carrier all of its band edge's move from r²SCAN to HSE06, or none of it, though a carrier may really take a part. Carriers that several atoms near the defect share are given none, which may leave the calculated state too low at a charge of +2, +1 and 0. Carriers in a wide orbital are given all of it, which raises the calculated state by 5.5 eV at a charge of +3, and may be too much. So the energy at a charge of +3, +2, +1 or 0 turns on that, and isn't settled. That leaves the list of stable charges and the levels (+2/+1), (+1/0) and (0/−1) unsettled.", "The energy at a charge of +2 turns on whether one of its orbitals shifts with a band edge from r²SCAN to HSE06, so neither that nor its levels are settled. Whether a charge more positive than +1 is stable isn't known, since that turns on an energy that this method can't give.", "These numbers aren't settled, and are only for information. The charges that came out stable are +2, +1, 0 and −1. With the Fermi level at the valence-band top, the formation energy came out at 4.75 eV at a charge of +3, −0.40 eV at +2, 0.49 eV at +1 and 1.81 eV at 0. Counted from the valence-band top, the runs put the level (+2/+1) at 0.90 eV, the level (+1/0) at 1.31 eV and the level (0/−1) at 1.80 eV. In mid-gap the formation energy came out at 1.81 eV.", "Each charge's spin was chosen at a k-point that splits degenerate levels, and in PBEsol unless another came close there, so a higher one may be the true one. Only the nearest neighbours are listed, so longer bonds may be left out. The host's Co may turn high-spin beside a defect, which wasn't sought, so lower states may have been missed. HSE06 may make the gap of a non-magnetic compound of Co far too wide, as it does pyrite's by over 1 eV, so levels may lie nearer one edge or both than is given. The edges' error also passes into the formation energies of charged states, and of those with a shallow or localised carrier."]}, "run_times": {"this_property": ["Our DFT code, r²SCAN single point (10 atoms, 100 k-points): 5 s on 4 vCPUs (Intel Xeon).", "Our DFT code, HSE06 single point with band energies (10 atoms, 200 k-points, bands at 2 k-points): 50 s on 16 vCPUs (Intel Xeon).", "Our DFT code, r²SCAN single point with band energies (10 atoms, 245 k-points, bands at 4 k-points): 5 s on 4 vCPUs (Intel Xeon).", "Our DFT code, r²SCAN DFPT Γ-point phonons, permittivity and Born charges with their ground state (10 atoms, 320 k-points, further k-points of its own for the field's response): 26 s on 16 vCPUs (Intel Xeon).", "pydefect, finite-size charge corrections, 23 runs: 2 to 4 s each on 4 vCPUs (AMD EPYC), summing to 61 s.", "Its runs, timed or not, include those on the perfect crystal, and any on an element, but not those behind its hull of competing phases."]}}